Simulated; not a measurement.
{"formula": "Zr3Te", "space_group": "I-4", "property": "dilute substitutional solute", "of": {"solute": "Cu"}, "method": {"name": "r²SCAN supercell, relaxed in a fixed cell and corrected for its strain", "program": "dft", "known_error": "In pure non-magnetic metals, plain r²SCAN missed 22 measured heats of solution by 0.13 eV on average and up to 0.5, 32 changes of volume by 0.6 Å³ and up to 3.8, with transition metals' the worst, and 18 bindings with a vacancy by 0.07 eV and up to 0.2, and all three heats at saturation were 0.3 to 0.7 eV too high; no compound was checked."}, "notes": ["One atom of Cu took the place of one of Te or Zr in a supercell of 48 atoms that repeats every 11.4 Å, and the atoms were relaxed in the fixed cell. Each of four unlike sites was calculated.", "An element's sites are numbered in the order in which the structure lists them.", "The values leave out spin–orbit coupling."], "values": {"replaces": "Te", "heat_of_solution_from_its_element_eV": -0.29, "chemical_potential_of_the_replaced_atom_for_that_heat_from_its_element_eV": -2.31, "heat_of_solution_at_saturation_eV": 0.38, "change_of_volume_Å3_per_solute_atom": -7.7}, "structure": {"cell": {"a": 11.391, "c": 5.665}, "sites": [["Zr", "8g", 0.0196, 0.1414, 0.2278], ["Zr", "8g", 0.0823, 0.6031, 0.0386], ["Zr", "8g", 0.1856, 0.7172, 0.487], ["Te", "8g", 0.0329, 0.2113, 0.7265]], "relaxed_in": "r²SCAN", "starting_structure": "a calculated one from the Materials Project"}, "ground_state": {"method": "r²SCAN", "program": "dft", "energy_above_hull_meV_per_atom": 0, "magnetic_order": "none"}, "notes_on_the_results": {"notes": ["Its heat of solution on Te is −0.29 eV, counted from fcc Cu (space group Fm-3m), so dissolving it gives off heat. That is for the growth of the host that favours the solute most, with a chemical potential, counted from the element at 0 K, of −2.31 eV for Te, in equilibrium with elemental Zr. The heat would be 1.17 eV on Zr1, 1.33 eV on Zr3 and 1.68 eV on Zr2, in the growth that favours each. So those differences needn't be site preferences. The Cu prefers the site of Te to that of Zr1 by 1.54 eV where the host is grown poorest in Te, and the site of Te to that of Zr1 by 1.22 eV where it is poorest in Zr. At saturation the heat on Te is 0.38 eV, with chemical potentials, counted from the elements at 0 K, of −0.67 eV for Cu and −2.31 eV for Te, in equilibrium with elemental Zr and solid Zr₆CuTe₂ from Alexandria. That heat depends on how stable solid Zr₆CuTe₂ really is, for which only a predicted structure was used. The higher the heat at saturation, the less dissolves.", "With the Cu on Te, relaxing moves the nearest atoms: 9 Zr by up to 0.16 Å inwards. The Cu ends 0.12 Å off the site, and as nearest neighbours has 9 Zr at 2.75 to 3.04 Å. By the cell's stress and the host's bulk modulus, each atom of Cu would shrink the crystal by 7.7 Å³, or 33% of a mean atom's volume. For the fixed cell's strain, 0.01 eV has been taken off its energy there. The Cu has next to no moment.", "On Zr1 the Cu would change the volume by −2.6 Å³, ends 0.84 Å off the site, and has 5 Zr at 2.70 to 3.17 Å and 2 Te at 2.73 to 2.90 Å. On Zr3 it would change the volume by −5.3 Å³, ends 0.67 Å off the site, and has 5 Zr at 2.66 to 3.18 Å and 2 Te at 2.79 to 2.98 Å. On Zr2 it would change the volume by −5.0 Å³, ends 0.63 Å off the site, and has 6 Zr at 2.75 to 3.25 Å and 1 Te at 3.00 Å.", "No site between the atoms was calculated. Each cell was relaxed again after the Cu had been pushed 0.3 Å off its place, so that no symmetry could hold it. That gained no more than 0.02 eV. A lower form may still have been missed. Zero-point motion and the entropy of vibrations are left out."]}, "run_times": {"this_property": ["Choice of a supercell: 3 s on 16 vCPUs (AMD EPYC).", "r²SCAN single point (16 atoms, 375 k-points): 31 s on 16 vCPUs (AMD EPYC).", "r²SCAN single point, 10 runs: from 14 s (16 atoms, 375 k-points) to 3.7 min (48 atoms, 5×5×5 k-mesh) on 16 vCPUs (AMD EPYC), summing to 20 min.", "r²SCAN relaxation in a fixed cell, 12 runs (48 atoms, 16 k-points): from 44 s (5 steps) to 2.0 min (10 steps) on 16 vCPUs (AMD EPYC), summing to 14 min.", "Together these used 9.4 vCPU-hours.", "Its runs, timed or not, include those on the perfect crystal, but not any shared ones behind its elements' energies and its competing phases."]}}